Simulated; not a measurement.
{"formula": "PtAuSn2", "space_group": "Pmmn", "property": "plasma frequency and Fermi velocity", "method": {"name": "r²SCAN", "program": "The DFT code and BoltzTraP2 26.3.1", "known_error": "In our tests on 28 metals, its plasma frequencies missed the measured ones by 13% in the median and were mostly too high, most of all in the magnets Fe and FeSn, at 1.7 and 2.6 times the measured."}, "notes": ["BoltzTraP2 interpolated the bands from 1320 irreducible k-points. The sums over the Fermi surface are at 300 K, without spin–orbit coupling. The plasma frequency is Drude's, unscreened. All electrons are taken to have one mean free path λ, which isn't calculated. Correlations that make electrons heavier are left out."], "caution": "The crystal's structure or ground state is in some doubt; see the notes after the results.", "structure": {"origin_choice": 2, "cell": {"a": 3.821, "b": 4.926, "c": 9.325}, "sites": [["Pt", "2a", 0.25, 0.25, 0.1647], ["Au", "2b", 0.25, 0.75, 0.3402], ["Sn", "2b", 0.25, 0.75, 0.0415], ["Sn", "2b", 0.25, 0.75, 0.627]], "relaxed_in": "r²SCAN", "starting_structure": "a calculated one from the Alexandria database"}, "values": {"plasma_frequency_eV": 5.3, "rms_fermi_velocity_1e5_m_per_s": 8.06, "resistivity_times_mean_free_path_1e-16_ohm_m2": 14.7, "lowest_plasma_frequency_eV": 4.22, "highest_plasma_frequency_eV": 6.05, "resistivity_times_mean_free_path_along_best_axis_1e-16_ohm_m2": 11.6, "resistivity_times_mean_free_path_along_worst_axis_1e-16_ohm_m2": 22.7}, "ground_state": {"method": "r²SCAN", "program": "dft", "energy_above_hull_meV_per_atom": 62, "magnetic_order": "none"}, "notes_on_the_results": {"notes": ["The plasma frequency is 6.05 eV along a, 5.46 along b and 4.22 along c, with a root mean square of 5.30. On their own k-mesh, these sums have 0.36 states per eV and atom at the Fermi level.", "The resistivity times λ is 11.6 × 10⁻¹⁶ Ω m² along a, 13.6 along b and 22.7 along c, with a harmonic mean of 14.7.", "The remaining notes are on the crystal's structure and ground state.", "Another structure of this formula, one built by analogy with a form of PdAuSn₂, in space group P-3m1, lies 49 meV per atom below the crystal."]}, "run_times": {"this_property": ["r²SCAN single point with band energies (8 atoms, 252 k-points, bands at 90 k-points): 21 s on 4 vCPUs (Intel Xeon).", "r²SCAN single point with band energies, 6 runs (8 atoms, 252 k-points): from 9 s (bands at 320 k-points) to 45 s (bands at 1,320 k-points) on 16 vCPUs, summing to 2.0 min.", "BoltzTraP2, band interpolation and Boltzmann transport, 4 runs (8 atoms, 6 bands): from 9 s (90 irreducible k-points) to 21 s (1,320 irreducible k-points) on 4 vCPUs (AMD EPYC), summing to 52 s.", "Together these used 37 vCPU-minutes."]}}